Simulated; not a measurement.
{"formula": "Sc4Ni2ZnGa", "space_group": "R-3m", "property": "relaxed structure and formation energy", "method": {"name": "r²SCAN", "program": "dft", "known_error": "On alloys and other crystals with few anions or none in our tests, it missed measured formation enthalpies by 0.05 eV per atom and volumes by 1.5% on average. Its competing phases and elements may have used any of our builds. Put on one zero, their energies agreed within 0.13 meV per atom in nine of ten, but about one magnetic run in fifty ended in another state."}, "notes": ["A learned potential took the relaxation's first steps, and DFT finished it. No distortion of lower symmetry was looked for, except any that an order of spins or orbitals brings, so the crystal may be unstable against one.", "The hull is built from a list of measured and predicted phases of these elements, in the same method. Most of those were relaxed by a learned potential and then loosely by DFT, which in a few left the potential's cell as it was.", "In our tests the cohesive energies of 22 transition metals missed by 0.4 eV per atom on average, and a compound carries its elements' errors in proportion.", "The states at the Fermi level are averaged over about 0.1 eV.", "A label such as Sc1 counts that element's sites, in the structure's order.", "Our list of phases has no other structure of this formula, so none was compared."], "values": {"formation_energy_eV_per_atom": -0.479, "energy_above_hull_meV_per_atom": 44, "cohesive_energy_eV_per_atom": 4.2, "band_gap_eV": 0.0, "states_at_fermi_level_per_eV_per_atom": 0.63, "unenhanced_sommerfeld_coefficient_mJ_per_K2_per_mol_of_atoms": 1.48, "density_g_per_cm3": 5.25, "volume_Å3_per_atom": 17.08, "magnetic_order": "none", "dimensions_of_bonding": 3, "is_polar": false, "nearest_neighbours_Å": {"Sc–Zn": 2.79, "Sc–Ni": 2.8, "Sc–Ga": 2.82}, "neighbours": {"Sc1": "1 Zn at 2.79 Å, 4 Ni (3 at 2.80 and 1 at 2.82 Å), 3 Ga at 2.82 Å and 6 Sc (3 at 3.24 and 3 at 3.26 Å)", "Sc2": "3 Zn at 2.80 Å, 4 Ni (1 at 2.81 and 3 at 2.82 Å), 1 Ga at 2.83 Å and 6 Sc (3 at 3.23 and 3 at 3.24 Å)", "Ni": "8 Sc (3 at 2.80, 1 at 2.81 and 4 at 2.82 Å), 3 Ga at 3.24 Å and 3 Zn at 3.25 Å", "Zn": "8 Sc (2 at 2.79 and 6 at 2.80 Å) and 6 Ni at 3.25 Å", "Ga": "8 Sc (6 at 2.82 and 2 at 2.83 Å) and 6 Ni at 3.24 Å"}, "lowest_mixture_of_other_formulas": [{"formula": "Sc3Ga2", "space_group": "I4/mcm", "share_of_atoms": 0.312, "formation_energy_eV_per_atom": -0.643, "structure_is_from": "the Materials Project"}, {"formula": "Sc2Ni2Zn", "space_group": "Immm", "share_of_atoms": 0.312, "formation_energy_eV_per_atom": -0.493, "structure_is_from": "OQMD"}, {"formula": "Sc2NiZn", "space_group": "P4/mmm", "share_of_atoms": 0.25, "formation_energy_eV_per_atom": -0.438, "structure_is_from": "Alexandria"}, {"formula": "ScNi", "space_group": "Pm-3m", "share_of_atoms": 0.125, "formation_energy_eV_per_atom": -0.466, "structure_is_from": "the Materials Project"}], "energy_above_that_mixture_meV_per_atom": 44}, "structure": {"cell": {"a": 4.588, "c": 22.493}, "sites": [["Sc", "6c", 0, 0, 0.1243], ["Sc", "6c", 0, 0, 0.3743], ["Ni", "6c", 0, 0, 0.2495], ["Zn", "3a", 0, 0, 0], ["Ga", "3b", 0, 0, 0.5]], "relaxed_in": "r²SCAN", "before_relaxation": {"source": "a calculated one from the Alexandria database", "space_group": "R-3m", "cell": {"a": 4.615, "c": 22.676}, "sites": [["Sc", "6c", 0, 0, 0.1242], ["Sc", "6c", 0, 0, 0.3745], ["Ni", "6c", 0, 0, 0.2494], ["Zn", "3a", 0, 0, 0], ["Ga", "3b", 0, 0, 0.5]]}}, "notes_on_the_results": {"notes": ["The formation energy is relative to hcp Sc (ferromagnetic in r²SCAN, unlike the real metal; the moments lower that metal by about 40 meV per Sc atom), ferromagnetic fcc Ni, hcp Zn and α-Ga.", "No lower state came from starting with parallel or opposed spins."]}, "run_times": {"relaxation_and_ground_state": ["The learned potential PET-OMat, first guess at the structure, which DFT may not use (8 atoms): 8 s on 4 vCPUs (AMD EPYC).", "r²SCAN single point, 9 runs: from 9 s (8 atoms, 256 k-points, light settings) to 36 s (16 atoms, 128 k-points, spin-polarised, light settings) on 4 vCPUs (AMD EPYC), summing to 3.0 min.", "r²SCAN single point, 2 runs (16 atoms, 128 k-points, spin-polarised, light settings): 16 s each on 16 vCPUs (AMD EPYC).", "r²SCAN relaxation (8 atoms, 256 k-points, 5 steps): 18 s on 4 vCPUs (AMD EPYC).", "r²SCAN single point with band energies (8 atoms, 392 k-points, bands at 154 k-points): 20 s on 4 vCPUs (AMD EPYC).", "Together these used 24 vCPU-minutes."]}}